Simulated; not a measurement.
{"formula": "La5O4(SeO3)2Br3", "space_group": "C2/m", "property": "refractive index and optical absorption", "method": {"name": "r²SCAN by independent particles, moved to HSE06's gap, without excitons, local fields, phonons or spin–orbit coupling", "program": "dft", "known_error": "In our tests on 54 crystals with direct gaps over 1.2 eV, it missed the refractive index measured below the gap by 3% on average, while Abbe numbers were about a quarter too high, and absorption near the edge was often only half the measured."}, "notes": ["r²SCAN misplaces the f levels of La, so the transitions from or to them are unreliable.", "The remaining notes are on the crystal's structure and ground state.", "The gap in r²SCAN is typically 20 to 30% too narrow, by our tests."], "caution": "Some of these results are doubtful; see the notes after them.", "values": {"refractive_index_at_long_wavelengths": 1.95, "electronic_permittivity": 3.81, "refractive_index_at_589_nm": 1.99, "refractive_index_at_589_nm_by_polarisation": {"at 33° from c": 1.94, "along b": 2.0, "at 29° from a": 2.03}, "birefringence_at_long_wavelengths": 0.087, "birefringence_at_589_nm": 0.093, "abbe_number": 34, "onset_of_direct_absorption_at_1_per_μm_eV": 5.18, "onset_above_band_gap_eV": 0.24, "onset_of_direct_absorption_at_10_per_μm_eV": 5.25, "direct_absorption_at_589_nm_per_μm": 0, "efficiency_of_an_ideal_solar_cell_0.5_μm_thick_by_direct_absorption_percent": 0.0}, "structure": {"cell": {"a": 13.061, "b": 5.689, "c": 10.316, "beta": 94.03}, "sites": [["La", "2a", 0, 0, 0], ["La", "4i", 0.2954, 0, 0.1065], ["La", "4i", 0.3832, 0, 0.7596], ["Se", "4i", 0.0757, 0, 0.6967], ["Br", "2d", 0, 0.5, 0.5], ["Br", "4i", 0.1858, 0, 0.3725], ["O", "4i", 0.2006, 0, 0.7485], ["O", "8j", 0.039, 0.2307, 0.7936], ["O", "8j", 0.1486, 0.2543, 0.0603]], "relaxed_in": "r²SCAN", "starting_structure": "a guess, made by putting other elements into another crystal's structure, and relaxing or resizing it with learned potentials"}, "ground_state": {"method": "r²SCAN", "program": "dft", "energy_above_hull_meV_per_atom": 0, "magnetic_order": "none"}, "notes_on_the_results": {"notes": ["Every transition is moved up by 0.93 eV, which makes the least direct gap 4.98 eV, as in HSE06. The band gap in HSE06 is 4.94 eV, and without phonons nothing is absorbed between the two.", "The transition across r²SCAN's least direct gap, at Γ, is weak: its Kane energy 2|p|²/m is 0.02 eV, as a mean over polarisations. The first transition at that point whose mean Kane energy is 1 eV or more lies 1.27 eV higher.", "The polarisations' onsets lie close together: their spread, from where one reaches 1 per μm to where all do, is 0.04 eV.", "Up to 12 eV, the mean ε₂, smoothed by 0.1 eV, has peaks of 4.2 at 6.9 eV and 5.1 at 10.1 eV.", "Spin–orbit coupling, which is left out, narrows the band gap by 0.06 eV, and may move the onsets by as much.", "The onsets share the error of HSE06's gap. In our tests on crystals other than halides to which it gave 4 to 6 eV, HSE06 missed 14 measured band gaps by 0.4 eV on average, nearly always too narrow, and 28 edges of absorption by as much, either way."]}, "run_times": {"this_property": ["HSE06 single point with band energies (20 atoms, 24 k-points, bands at 5 k-points): 33 s on 16 vCPUs (Intel Xeon).", "r²SCAN single point with independent-particle optics (20 atoms, 60 k-points, 219 bands, k·p interpolation between the k-points): 2.6 min on 4 vCPUs (AMD EPYC).", "r²SCAN single point with independent-particle optics (20 atoms, 60 k-points, 1 k-point for the optics, 100 empty bands): 39 s on 4 vCPUs (AMD EPYC).", "Together these used 22 vCPU-minutes."]}}